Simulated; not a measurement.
{"formula": "NaInSn2Br8", "space_group": "P2/m", "property": "band gap", "method": {"name": "HSE06, without phonons or spin–orbit coupling, but for the values that name the coupling", "program": "dft", "known_error": "In our tests on 31 oxides and halides of Zn, Cd, Ga, In, Ge, Sn or Sb, HSE06's gap was nearly always narrower than the measured one, by 0.55 eV on average."}, "notes": ["HSE06's band edges were sought on its k-mesh, at points where the ground state's bands lie at or near their edges, and where its own levels pointed to a narrower gap. So a place that symmetry doesn't fix is usually taken from those bands, and is only rough.", "The change that spin–orbit coupling makes to the gap is from HSE06 made self-consistent with it.", "Coordinates of k are in the reciprocal axes of the conventional cell."], "values": {"band_gap_eV": 2.14, "gap_type": "indirect", "valence_top_at": "zone-boundary point k = (0.5, 0, 0)", "conduction_bottom_at": "near k = (0.35, 0, 0.42)", "least_direct_gap_eV": 2.28, "least_direct_gap_at": "zone-boundary point k = (0.5, 0, 0)", "band_gap_with_spin_orbit_eV": 2.13, "least_direct_gap_with_spin_orbit_eV": 2.26}, "structure": {"cell": {"a": 6.574, "b": 8.296, "c": 7.046, "beta": 91.79}, "sites": [["Na", "1a", 0, 0, 0], ["In", "1b", 0, 0.5, 0], ["Sn", "2l", 0.5, 0.2532, 0.5], ["Br", "2m", 0.2627, 0, 0.6491], ["Br", "2n", 0.2097, 0.5, 0.6818], ["Br", "4o", 0.2452, 0.2635, 0.1421]], "relaxed_in": "r²SCAN+rVV10", "starting_structure": "a calculated one from the Alexandria database"}, "ground_state": {"method": "r²SCAN+rVV10", "program": "dft", "energy_above_hull_meV_per_atom": 48, "band_gap_eV": 1.67, "band_gap_with_spin_orbit_eV": 1.66, "magnetic_order": "none"}, "run_times": {"this_property": ["HSE06 single point with band energies, 2 runs (12 atoms): 23 s (12 k-points, bands at 2 k-points) and 31 s (36 k-points, bands at 10 k-points) on 16 vCPUs (Intel Xeon).", "HSE06+SOC single point with band energies (12 atoms, 12 k-points, bands at 2 k-points): 34 s on 16 vCPUs (AMD EPYC).", "Together these used 23 vCPU-minutes."]}}